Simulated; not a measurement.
{"formula": "YbVO4", "space_group": "I4_1/amd", "property": "a calculation that gave no result", "of": "the phonon spectrum, its stability, and the vibrational entropy and zero-point energy", "method": {"name": "harmonic phonons, starting from the crystal as relaxed in r²SCAN", "program": "dft", "settings": {"functional": "r2SCAN"}, "in_general": "Force constants come from frozen waves, after relaxing the crystal again if the functional is another, and the LO–TO splitting from Born charges. Anharmonicity is left out, so a structure that heat keeps stable can have imaginary modes. Soft modes depend strongly on the cell, and therefore on the functional. Nine in ten simple crystals' entropies lie within 6% of measured ones (76 tests; CRC Handbook; Robie and Hemingway, 1995). The DFT code gives the forces and Born charges. Our own scripts find the force constants and frequencies at the calculated wavevectors. phonopy interpolates between them, and the scripts sum over its modes."}, "notes": ["Its times may leave out other runs that it had begun."], "structure": {"origin_choice": 2, "cell": {"a": 7.039, "c": 6.226}, "sites": [["Yb", "4a", 0, 0.75, 0.125], ["V", "4b", 0, 0.25, 0.375], ["O", "16h", 0, 0.0638, 0.1997]], "relaxed_in": "r²SCAN", "starting_structure": "a calculated one from the Materials Project"}, "notes_on_the_results": {"notes": ["It was stopped before it finished."]}, "run_times": {"this_calculation": ["r²SCAN single point, with its SCF unconverged, 44 runs (48 atoms, 128 k-points, spin-polarised): 15 min to 2.4 h each on 16 vCPUs, summing to 54 h.", "r²SCAN single point, with its SCF unconverged, 119 runs (96 atoms, 64 k-points, spin-polarised): 84 min to 4.9 h each on 32 vCPUs, summing to 285 h.", "r²SCAN single point, 2 runs (48 atoms, 128 k-points, spin-polarised): 21 min to 2.1 h each on 32 vCPUs (AMD EPYC).", "PBEsol+U single point (48 atoms, 16 k-points, spin-polarised): 8.0 min on 16 vCPUs (AMD EPYC).", "Together these used 10064 vCPU-hours."]}}